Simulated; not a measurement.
{"formula": "BaTm2NiO5", "space_group": "Pnma", "property": "band gap", "method": {"name": "HSE06, without phonons or spin–orbit coupling", "program": "our DFT code", "known_error": "In our tests on 44 magnetic insulators of 3d metals, HSE06 missed the measured gap, mostly an edge of absorption, by 0.7 eV on average, and was usually too wide."}, "notes": ["Real 4f levels can lie within the gap, and absorb light below it.", "Excitations within a partly filled d shell can absorb light far below this gap.", "Coordinates of k are in the reciprocal axes of the conventional cell.", "The remaining notes are on the crystal's structure and ground state.", "Tm is calculated as trivalent, with its 4f electrons held in the core, so their moment and levels are left out. Its PAW file is pslibrary's, regenerated with an added f projector that was set by agreement with VASP.", "Tm's empty 4f level may really lie below the conduction band, and narrow the gap.", "r²SCAN+U can choose the wrong magnetic order, or give one to a crystal that really has none."], "values": {"band_gap_eV": 3.4, "gap_type": "direct", "valence_top_at": "zone-boundary point k = (0.5, 0, 0)", "conduction_bottom_at": "zone-boundary point k = (0.5, 0, 0)", "least_direct_gap_eV": 3.4, "sizes_of_the_largest_moments_within_atomic_spheres_μB": {"Ni": 1.62}}, "structure": {"cell": {"a": 12.132, "b": 5.626, "c": 6.92}, "sites": [["Ba", "4c", 0.096, 0.25, 0.078], ["Tm", "4c", 0.208, 0.25, 0.6242], ["Tm", "4c", 0.4259, 0.25, 0.9011], ["Ni", "4c", 0.343, 0.25, 0.3051], ["O", "4c", 0.3955, 0.25, 0.5774], ["O", "8d", 0.0648, 0.5026, 0.6685], ["O", "8d", 0.2251, 0.5004, 0.3658]], "relaxed_in": "r²SCAN+U (U = 2.4 eV on Ni)", "starting_structure": "a measured one from the Crystallography Open Database"}, "ground_state": {"method": "r²SCAN+U", "program": "our DFT code", "energy_above_hull_meV_per_atom": 0, "band_gap_eV": 2.36, "magnetic_order_without_4f_moments": "antiferromagnetic"}, "run_times": {"this_property": ["Our DFT code, HSE06 single point with band energies (36 atoms, 18 k-points, bands at 6 k-points, spin-polarised): 10 min on 32 vCPUs (AMD EPYC)."]}}